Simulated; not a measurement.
{"series": "Scattering at the faces of Ru (hcp), with three quarters of a further layer, on random sites", "what_changes": "the face", "about": "These values are gathered from the members' own records, and the series may have further members that aren't given here. A pair of members is compared in the methods that have both. The methods disagree on it if two put it in opposite orders, each by more than any stated margin, and it's otherwise too close to tell if one is within that margin. Signs are counted likewise. A percentage is null where the mean size is within the margin. Agreement between methods doesn't show that they're right.", "quantities": [{"quantity": "drift_lost", "methods_and_checks": ["Plane-wave PAW DFT in the DFT code gave the probabilities with which the face reflects each Bloch state at the Fermi level of a half-infinite crystal into each other one. Boltzmann's equation then gave what that costs a current along the face, with the crystal's own band velocities and one mean free path for all states. Nothing is fitted. Structures were relaxed in r²SCAN (with rVV10 under a sheet), in cells about 1 nm wide, but for steps and ordered layers. A learned potential first relaxed any defects and roughness, and annealed or melted any cover that was laid at random, which may have ordered. All methods share those structures. Faces and their endings were chosen by their geometry, and not by their energies. drift_lost is 0 for a face that keeps every electron's velocity along it, and 1 for a diffuse one, and it passes 1 where electrons are turned back. One minus it is the specularity that gives a thick film the same resistivity under Fuchs' boundary condition on this crystal's own Fermi surface. That isn't the one that the free-electron formula would fit, nor the share that keeps its wavevector. The added resistivity times the thickness is for one such face on a film that is much thicker than the mean free path, and doesn't depend on that path. Both are means over the current's directions in the face, unless one is named. A point defect's cross-section is the rise in drift_lost over the flat bare face's, times the area for each defect. The atoms are frozen. Left out are roughness on scales beyond the cell, any conduction by surface states or by a covering layer itself, collisions while an electron lingers at the face, and a thin film's own quantised bands. This method missed its lab check. The main method differed from 14 measured rises in resistivity of thin single-crystal films, of 6 elemental metals, by a factor of 1.8 on average (all too low), with a guessed roughness or cover and the other face diffuse. In the one magnet it was over fourfold too low. It differed from 12 measured effects of covering or roughening a face by a factor of 2.0 on average, and on differences between one metal's covers did hardly better than predicting none. Nearly all of those measurements are from one laboratory. No compound has a firm check. Earlier calculations of scattering at faces missed too. For adsorbates in eight small cells, a cutoff of 570 eV, a thicker slab and a denser self-consistent mesh each moved drift_lost by at most 1.5%, four times the summed k-points by at most 3% (but one bare face's by 7%), and a deeper and finer relaxation by at most 6%. Cells 1.5 times as wide moved it by at most 3% for four rough faces and by +13% for an oxidised one, and raised four lone adsorbates' cross-sections by 0 to 23%. A smearing of 0.2 eV can itself change a face's reflections. Quantum wave packets, in tight-binding models fitted to DFT, were run on wide unrelaxed films 4 to 10 nm thick, with a lifetime of 15 fs. Their rise over the bulk's resistivity was the following multiple of this model's for the same finite film: 1.07 to 1.4 for rough Cu(111) and Cu(100), 1.4 to 1.6 for rough Rh(111), 1.6 to 2.4 for rough Mo(100), 0.8 to 0.9 for flat Cu(111), 1.2 to 1.3 for flat Rh(111), and 1.6 to 1.9 for flat Mo(100). On flat Cu(100) they gave a rise of 2 to 4%, where this model gives under 0.5%."], "members": [{"member": "Ru(0001)", "note": "A whole layer of the conductor is 2.13 Å thick.", "r²SCAN": 0.736, "PBEsol": 0.741, "LAK": 0.727}, {"member": "Ru(10-10), ending in Ru that lies 0.78 Å above the next layer", "note": "A whole layer of the conductor is 2.34 Å thick.", "r²SCAN": 0.812, "PBEsol": 0.81, "LAK": 0.81}, {"member": "Ru(11-20)", "note": "A whole layer of the conductor is 1.35 Å thick. Its two samples' drift_lost differs by 0.05.", "r²SCAN": 0.806, "PBEsol": 0.802, "LAK": 0.805}], "agreement": {"margin": 0.02, "all methods": {"on_each_member's_sign": {"agree": 3, "disagree": 0}, "on_each_pair's_order": {"agree": 2, "disagree": 0, "too_close_to_tell": 1}}, "PBEsol against r²SCAN": {"on_each_member's_sign": {"agree": 3, "disagree": 0}, "on_each_pair's_order": {"agree": 2, "disagree": 0, "too_close_to_tell": 1}, "mean_difference": -0.000333, "mean_absolute_difference_as_percent_of_the_mean_size": 0.5, "mean_absolute_difference_in_changes_between_members_as_percent_of_their_mean_size": 11.8}, "LAK against r²SCAN": {"on_each_member's_sign": {"agree": 3, "disagree": 0}, "on_each_pair's_order": {"agree": 2, "disagree": 0, "too_close_to_tell": 1}, "mean_difference": -0.004, "mean_absolute_difference_as_percent_of_the_mean_size": 0.5, "mean_absolute_difference_in_changes_between_members_as_percent_of_their_mean_size": 10.5}}}, {"quantity": "one face's added resistivity times the film's thickness, in µΩ cm nm", "methods_and_checks": ["Plane-wave PAW DFT in the DFT code gave the probabilities with which the face reflects each Bloch state at the Fermi level of a half-infinite crystal into each other one. Boltzmann's equation then gave what that costs a current along the face, with the crystal's own band velocities and one mean free path for all states. Nothing is fitted. Structures were relaxed in r²SCAN (with rVV10 under a sheet), in cells about 1 nm wide, but for steps and ordered layers. A learned potential first relaxed any defects and roughness, and annealed or melted any cover that was laid at random, which may have ordered. All methods share those structures. Faces and their endings were chosen by their geometry, and not by their energies. drift_lost is 0 for a face that keeps every electron's velocity along it, and 1 for a diffuse one, and it passes 1 where electrons are turned back. One minus it is the specularity that gives a thick film the same resistivity under Fuchs' boundary condition on this crystal's own Fermi surface. That isn't the one that the free-electron formula would fit, nor the share that keeps its wavevector. The added resistivity times the thickness is for one such face on a film that is much thicker than the mean free path, and doesn't depend on that path. Both are means over the current's directions in the face, unless one is named. A point defect's cross-section is the rise in drift_lost over the flat bare face's, times the area for each defect. The atoms are frozen. Left out are roughness on scales beyond the cell, any conduction by surface states or by a covering layer itself, collisions while an electron lingers at the face, and a thin film's own quantised bands. This method missed its lab check. The main method differed from 14 measured rises in resistivity of thin single-crystal films, of 6 elemental metals, by a factor of 1.8 on average (all too low), with a guessed roughness or cover and the other face diffuse. In the one magnet it was over fourfold too low. It differed from 12 measured effects of covering or roughening a face by a factor of 2.0 on average, and on differences between one metal's covers did hardly better than predicting none. Nearly all of those measurements are from one laboratory. No compound has a firm check. Earlier calculations of scattering at faces missed too. For adsorbates in eight small cells, a cutoff of 570 eV, a thicker slab and a denser self-consistent mesh each moved drift_lost by at most 1.5%, four times the summed k-points by at most 3% (but one bare face's by 7%), and a deeper and finer relaxation by at most 6%. Cells 1.5 times as wide moved it by at most 3% for four rough faces and by +13% for an oxidised one, and raised four lone adsorbates' cross-sections by 0 to 23%. A smearing of 0.2 eV can itself change a face's reflections. Quantum wave packets, in tight-binding models fitted to DFT, were run on wide unrelaxed films 4 to 10 nm thick, with a lifetime of 15 fs. Their rise over the bulk's resistivity was the following multiple of this model's for the same finite film: 1.07 to 1.4 for rough Cu(111) and Cu(100), 1.4 to 1.6 for rough Rh(111), 1.6 to 2.4 for rough Mo(100), 0.8 to 0.9 for flat Cu(111), 1.2 to 1.3 for flat Rh(111), and 1.6 to 1.9 for flat Mo(100). On flat Cu(100) they gave a rise of 2 to 4%, where this model gives under 0.5%."], "members": [{"member": "Ru(0001)", "note": "A whole layer of the conductor is 2.13 Å thick.", "r²SCAN": 5.27, "PBEsol": 5.33, "LAK": 5.21}, {"member": "Ru(10-10), ending in Ru that lies 0.78 Å above the next layer", "note": "A whole layer of the conductor is 2.34 Å thick.", "r²SCAN": 5.49, "PBEsol": 5.5, "LAK": 5.47}, {"member": "Ru(11-20)", "note": "A whole layer of the conductor is 1.35 Å thick. Its two samples' drift_lost differs by 0.05.", "r²SCAN": 6.21, "PBEsol": 6.2, "LAK": 6.18}], "agreement": {"margin": 0.3, "all methods": {"on_each_member's_sign": {"agree": 3, "disagree": 0}, "on_each_pair's_order": {"agree": 2, "disagree": 0, "too_close_to_tell": 1}}, "PBEsol against r²SCAN": {"on_each_member's_sign": {"agree": 3, "disagree": 0}, "on_each_pair's_order": {"agree": 2, "disagree": 0, "too_close_to_tell": 1}, "mean_difference": 0.02, "mean_absolute_difference_as_percent_of_the_mean_size": 0.5, "mean_absolute_difference_in_changes_between_members_as_percent_of_their_mean_size": 7.4}, "LAK against r²SCAN": {"on_each_member's_sign": {"agree": 3, "disagree": 0}, "on_each_pair's_order": {"agree": 2, "disagree": 0, "too_close_to_tell": 1}, "mean_difference": -0.0367, "mean_absolute_difference_as_percent_of_the_mean_size": 0.6, "mean_absolute_difference_in_changes_between_members_as_percent_of_their_mean_size": 4.3}}}]}